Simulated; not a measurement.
{"formula": "YCu3(OH)6Cl3", "space_group": "P-3m1", "property": "relaxed structure and formation energy", "method": {"name": "r²SCAN+U (U = 3 eV on Cu)", "program": "dft", "known_error": "On oxides, oxysalts and halides of mono- and divalent Cu in our tests, each left out of the fit of its elements' energies, it missed measured formation enthalpies by 0.02 eV per atom on average. Its competing phases and elements may have used one too. Put on one zero, their energies agreed within 0.13 meV per atom in nine of ten, but about one magnetic run in fifty ended in another state."}, "notes": ["A learned potential took the relaxation's first steps, and DFT finished it. No distortion of lower symmetry was looked for, except any that an order of spins or orbitals brings, so the crystal may be unstable against one.", "The hull is built from a list of measured and predicted phases of these elements, in the same method. Most of those were relaxed by a learned potential and then loosely by DFT, which in a few left the potential's cell as it was.", "The energies of the metals with a U, and of O₂, F₂ and Cl₂, each have a shift that is fitted to measured formation enthalpies.", "The formation energy leaves out zero-point energy, which matters with so much hydrogen.", "A label such as Cl1 counts that element's sites, in the structure's order.", "Our list of phases has no other structure of this formula, so none was compared.", "Its gap is called direct or indirect in the zone of the magnetic cell, which is twice as large as the crystal's primitive cell and folds its bands.", "In our tests on ten oxides and oxychlorides of divalent Cu, the gap in r²SCAN with a U missed measured ones by 0.4 eV on average, and was from 1.0 too narrow to 0.4 too wide.", "r²SCAN+U can choose the wrong magnetic order, or give one to a crystal that really has none."], "caution": "Some of these results are doubtful; see the notes after them.", "values": {"formation_energy_eV_per_atom": -1.404, "energy_above_hull_meV_per_atom": 0, "band_gap_eV": 2.38, "gap_is_direct": false, "least_direct_gap_eV": 2.39, "density_g_per_cm3": 3.65, "volume_Å3_per_atom": 11.68, "magnetic_order": "antiferromagnetic", "kind_of_order_is_decided_in_this_method": false, "net_moment_μB_per_formula_unit": 0.0, "dimensions_of_bonding": 3, "is_polar": false, "nearest_neighbours_Å": {"O–H": 0.97, "Cu–O": 1.97, "Y–O": 2.36, "H–Cl": 2.37}, "neighbours": {"Y": "6 O at 2.36 Å and 2 Cl at 2.80 Å [YO₆Cl₂ cube]", "Cu": "4 O at 1.97 Å and 2 Cl at 2.83 Å [CuO₄Cl₂ octahedron, uneven bonds, angles 83 to 97°]", "O": "1 H at 0.97 Å, 2 Cu at 1.97 Å (Cu–O–Cu 118°) and 1 Y at 2.36 Å", "H": "1 O at 0.97 Å, facing 1 Cl at 2.37 Å (O–H···Cl 151°)", "Cl1": "6 H at 2.65 Å (bonded to other atoms) and 2 Y at 2.80 Å (Y–Cl–Y 180°)", "Cl2": "3 H at 2.37 Å (bonded to other atoms) and 3 Cu at 2.83 Å"}, "shortest_distances_of_other_pairs_Å": {"Y–Cu": 3.38, "Cu–Cu": 3.38}, "lowest_mixture_of_other_formulas": [{"formula": "Cu2(OH)3Cl", "space_group": "P2_1/c", "share_of_atoms": 0.474, "formation_energy_eV_per_atom": -0.974, "structure_is_from": "the Materials Project"}, {"formula": "Y(OH)2Cl", "space_group": "Pnma", "share_of_atoms": 0.316, "formation_energy_eV_per_atom": -2.352, "structure_is_by_analogy": true}, {"formula": "Cu(OH)Cl", "space_group": "P2_1/c", "share_of_atoms": 0.21, "formation_energy_eV_per_atom": -0.921, "structure_is_from": "the Materials Project"}], "energy_above_that_mixture_meV_per_atom": -6}, "structure": {"cell": {"a": 6.767, "c": 5.597}, "sites": [["Y", "1a", 0, 0, 0], ["Cu", "3e", 0.5, 0, 0], ["O", "6i", 0.191, 0.809, 0.1335], ["H", "6i", 0.2058, 0.7942, 0.3048], ["Cl", "1b", 0, 0, 0.5], ["Cl", "2d", "1/3", "2/3", 0.6342]], "relaxed_in": "r²SCAN+U (U = 3 eV on Cu)", "before_relaxation": {"source": "a calculated one from the Open Quantum Materials Database", "space_group": "P-3m1", "cell": {"a": 6.733, "c": 5.549}, "sites": [["Y", "1a", 0, 0, 0], ["Cu", "3e", 0.5, 0, 0], ["O", "6i", 0.1908, 0.8092, 0.1385], ["H", "6i", 0.2068, 0.7932, 0.3133], ["Cl", "1b", 0, 0, 0.5], ["Cl", "2d", "1/3", "2/3", 0.6303]]}}, "notes_on_the_results": {"notes": ["The formation energy is relative to hcp Y (ferromagnetic in r²SCAN, unlike the real metal; the moments lower it by about 40 meV per atom), Cu's fitted energy, O₂'s fitted energy, H₂ molecules and Cl₂'s fitted energy.", "The relaxed crystal is itself among the listed phases, one from our own calculations.", "The magnetic order is undecided, since the lowest states are too close to rank with confidence.", "The gap depends on the order: in r²SCAN+U and on the same k-points, another state, with a net moment of 1.0 μB per formula unit, has a gap that is 0.14 eV narrower.", "In its magnetic order, a distortion shifts atoms by up to 0.02 Å, which is averaged out in the structure that is given.", "Occupations of the d shells' natural orbitals, out of 1 for each spin, with U = 3 eV on Cu: Cu, majority 1.00 × 3, 0.99 × 2 and minority 1.00 × 3, 0.99, 0.31.", "The electrons with a U may settle in several states, and this is the lowest that a search found in this cell."]}, "run_times": {"relaxation_and_ground_state": ["r²SCAN+U single point, 7 runs: from 8 s (19 atoms, 36 k-points, light settings) to 24 s (38 atoms, 18 k-points, spin-polarised, light settings) on 4 vCPUs (AMD EPYC), summing to 99 s.", "r²SCAN+U single point, 7 runs (38 atoms, spin-polarised, light settings): from 12 s (18 k-points) to 21 s (24 k-points) on 16 vCPUs (AMD EPYC), summing to 2.0 min.", "r²SCAN+U search for the lowest filling of the orbitals, 2 runs (spin-polarised, light settings): 27 s (19 atoms, 18 k-points) and 28 s (38 atoms, 12 k-points) on 4 vCPUs (AMD EPYC).", "r²SCAN+U relaxation, 6 runs (spin-polarised): from 13 s (19 atoms, 180 k-points, 2 steps) to 99 s (38 atoms, 144 k-points, 2 steps) on 16 vCPUs (AMD EPYC), summing to 4.1 min.", "r²SCAN+U single point with band energies, 3 runs (38 atoms, 144 k-points, spin-polarised): from 1.7 min (bands at 27 k-points) to 2.3 min (bands at 55 k-points) on 16 vCPUs (AMD EPYC), summing to 6.3 min.", "Together these used 3.5 vCPU-hours."]}}